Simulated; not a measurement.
{"formula": "CdSb2", "space_group": "I4_122", "property": "orbital make-up of the electronic states", "method": {"name": "r²SCAN+rVV10, with Löwdin's projections of the states", "program": "our DFT code", "known_error": "In our tests on 61 crystals, our DFT code and VASP agreed within 0.05 eV on a centre and 1 point on a share nine times in ten, but another choice of orbitals often changes a share by 10 to 60% of itself, and typically moves a centre by 0.1 eV, or by 0.3 for an early metal's d and 0.7 for a metal's p."}, "notes": ["Our DFT code projects the states on free atoms' orbitals, made orthogonal by Löwdin's method, and our own script averages over energy, so counts and shares are approximate.", "A shell's centre is the mean energy of the middle 80% of its filled states, over all its element's atoms, and its marks are the means around their 10% and 90% points. Its count includes its share of the bonds, so a formally empty shell has one too.", "In our tests against measurement (in arXiv:1505.05245 and arXiv:2007.11150), r²SCAN put the d states of Zn and Cd 1.6 to 3.2 eV too high.", "Energies are from the valence-band top, and states are counted down to −17 eV. A shell may have gaps between its marks, so its centre is a mean and needn't be a level. Weight in a distant band can pull a mark far out, and the centre too.", "The shares of the highest filled and the lowest empty state are means over any states that are degenerate with them. Those within 0.3 eV can differ, since a flatter band nearby can outweigh that state.", "These states are calculated without spin–orbit coupling, which would split Sb 5p."], "caution": "Some of these results are doubtful; see the notes after them.", "structure": {"cell": {"a": 8.652, "c": 5.04}, "sites": [["Cd", "4a", 0, 0, 0], ["Sb", "8f", 0.4569, 0.25, 0.125]], "relaxed_in": "r²SCAN+rVV10", "starting_structure": "a calculated one from the Alexandria database"}, "values": {"filled_shells": {"Cd 4d": {"electrons_per_atom": 10.0, "centre_eV": -8.67, "lower_mark_eV": -9.0, "upper_mark_eV": -8.3}, "Sb 5s": {"electrons_per_atom": 1.8, "centre_eV": -8.83, "lower_mark_eV": -11.1, "upper_mark_eV": -4.3}, "Sb 5p": {"electrons_per_atom": 3.7, "centre_eV": -2.29, "lower_mark_eV": -6.5, "upper_mark_eV": -0.5}}, "shares_within_0.3_eV_of_the_valence_band_top_percent": {"Sb 5p": 88, "Sb 5s": 3, "Cd 4d": 2, "the rest": 7}, "shares_within_0.3_eV_of_the_conduction_band_bottom_percent": {"Sb 5p": 19, "Sb 5s": 18, "the rest": 63}, "shares_of_the_highest_filled_state_percent": {"Sb 5p": 93, "Cd 4d": 2, "the rest": 5}, "shares_of_the_lowest_empty_state_percent": {"Sb 5s": 21, "Sb 5p": 12, "the rest": 67}}, "ground_state": {"method": "r²SCAN+rVV10", "program": "our DFT code", "energy_above_hull_meV_per_atom": 20, "magnetic_order": "none"}, "notes_on_the_results": {"notes": ["The rest of the states lies in shells that aren't named, such as most elements' outer s, or in no orbital, as between the atoms. At the conduction-band bottom it is so large that the named shells are a poor description. Most metals' empty p shells aren't projected on, so their neighbours' counts and shares take in part of that weight.", "The remaining notes are on the crystal's structure and ground state.", "In r²SCAN+rVV10, a gap as narrow as this crystal's is often half the real one, or less."]}, "run_times": {"this_property": ["Our DFT code, r²SCAN+rVV10 single point with density of states (6 atoms, 7×7×7 k-mesh, 13×13×13 k-mesh for the density of states): 23 s on 16 vCPUs (AMD EPYC)."]}}